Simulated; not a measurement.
{"material": "amorphous Zn₅₈Ga₂₄Mg₁₈ oxide", "nominal_atomic_percent": {"Ga": 11.32, "Mg": 8.49, "O": 52.83, "Zn": 27.36}, "how_its_cells_were_made": "The learned potential PET-MAD-S 1.6 cooled 6 melts of about 101 atoms (starting temperature 2600 to 3500 K) at 58 to 76 K/ps, with its pressure corrected to DFT's, to 45% of their starting temperature, and then to 300 K in a few ps. VASP, in r²SCAN+rVV10 without spin, then relaxed each glass's atoms and volume at 0 K. Springs kept the hot anions from pairing. So fast a quench leaves more disorder than a real glass has, and the composition may really crystallise or unmix.", "cell": "Number 4 of 6. One cell's values scatter about the glass's.", "atoms_in_the_cell": {"Ga": 12, "Mg": 8, "O": 53, "Zn": 27}, "structure": {"method": "A learned potential's quench, last relaxed in r²SCAN+rVV10 by our DFT code.", "cubic_cell_side_angstrom": 10.572, "positions_angstrom": {"Ga": [[6.11, 1.15, 1.19], [8.96, 5.12, 1.73], [8.7, 6.49, 5.78], [0.13, 2.91, 3.02], [10.26, 0.77, 5.1], [5.33, 3.24, 5.01], [4.02, 6.99, 1.66], [10.37, 8.16, 0.35], [2.58, 1.41, 6.05], [9.33, 4.54, 9.18], [7.13, 0.67, 4.37], [3.6, 5.73, 6.26]], "Mg": [[3.13, 4.56, 3.4], [6.61, 6.09, 10.33], [5.73, 4.16, 1.79], [6.24, 6.23, 4.22], [0.7, 4.25, 6.13], [9.39, 10.37, 2.09], [1.19, 5.43, 1.15], [3.87, 0.67, 9.24]], "O": [[1.69, 3.65, 2.32], [6.99, 2.44, 4.9], [5.12, 4.55, 3.68], [8.21, 3.22, 8.52], [2.95, 6.03, 7.94], [3.56, 8.15, 0.33], [0.65, 9.59, 1.16], [8.4, 6.02, 9.59], [4.73, 5.56, 0.7], [7.62, 0.1, 8.36], [2.55, 0.9, 0.1], [5.41, 7.57, 2.83], [1.48, 0.52, 4.84], [6.78, 2.9, 0.63], [0.12, 1.36, 9.1], [2.28, 5.2, 5.1], [5.09, 1.99, 8.37], [7.46, 7.74, 7.02], [2.03, 2.96, 6.88], [0.74, 6.72, 10.31], [2.57, 6.22, 2.47], [3.78, 9.07, 5.33], [5.75, 5.02, 8.91], [2.78, 3.67, 9.72], [5.24, 0.14, 10.56], [4.88, 9.4, 8.09], [3.29, 9.99, 2.78], [10.36, 1.52, 1.89], [8.94, 3.6, 2.83], [6.74, 8.07, 10.48], [8.89, 0.2, 3.99], [9.96, 7.01, 7.08], [7.23, 5.67, 1.7], [5.98, 0.3, 2.98], [4.69, 4.16, 6.48], [3.98, 1.94, 4.91], [10.36, 2.64, 4.9], [9.6, 9.04, 9.45], [1.48, 8.54, 7.79], [7.41, 5.1, 5.67], [4.54, 2.46, 1.88], [2.64, 0.47, 7.64], [8.92, 8.48, 1.65], [9.81, 4.05, 0.38], [0.63, 8.18, 4.35], [10.03, 5.31, 5.01], [6.54, 10.22, 5.8], [7.97, 0.56, 0.89], [10.34, 6.18, 2.3], [0.24, 4.57, 8.11], [5.13, 6.67, 5.87], [7.96, 7.36, 4.27], [9.95, 10.29, 6.6]], "Zn": [[1.08, 6.59, 8.39], [7.77, 9.73, 10.1], [3.73, 3.27, 7.91], [6.4, 3.16, 9.26], [0.98, 6.23, 3.99], [0.33, 8.44, 6.22], [0.66, 0.86, 0.33], [8.86, 1.47, 8.58], [2.63, 9.68, 1.0], [8.56, 3.77, 4.78], [5.09, 8.85, 9.96], [4.89, 9.22, 3.71], [1.2, 2.96, 8.72], [3.97, 1.14, 3.15], [8.16, 9.55, 6.8], [2.16, 9.34, 4.19], [2.96, 2.68, 0.82], [3.16, 9.17, 7.17], [7.12, 7.74, 1.85], [5.92, 0.51, 7.49], [0.59, 10.18, 8.32], [6.26, 5.4, 7.15], [3.86, 5.41, 9.53], [5.62, 8.42, 6.48], [9.56, 7.75, 3.32], [8.71, 7.54, 8.54], [8.7, 2.44, 0.99]]}}, "density": {"method": "The volume that VASP's r²SCAN+rVV10 gave after the learned potential's quench.", "known_error": "It was 4% from the measured density (root mean square) in 45 oxide glasses and dense films.", "g_per_cm3": 5.12}, "thermal_conductivity": {"method": "Calculated by the harmonic theory of Allen and Feldman, in r²SCAN+rVV10 without spin, by our plane-wave PAW DFT code. That relaxed the cell's atoms again at its volume, to 0.003 eV/Å, and found its force constants by perturbation theory, at 500 eV and Γ. They were interpolated to 4×4×4 wavevectors, with the long-ranged forces of the Born charges. A mode's diffusivity sums its couplings to the others by the heat flux, and we gave that sum's delta function a Gaussian's standard deviation of 1.1 meV, which is four spacings of the lower half of the modes. The modes have Bose–Einstein statistics, and the structure is frozen at every temperature. Anharmonicity, the long free paths of sound waves, any electrons' heat and a film's interfaces are left out.", "known_error": "It usually reads low, and it failed its check on films. For about 55 bulk oxide glasses at room temperature, it gave a median 0.8 of the measured value, and 0.65 to 1.1 for eight in ten. About a quarter of those were measured as diffusivities, which we multiplied by our own heat capacities. For 19 oxide and nitride films the median was 0.8 too, but that range was 0.5 to 1.6, and it predicted the changes between one laboratory's films no better than assuming none. In–Zn and In–Ga–Zn oxides read 0.45 to 0.75, and no oxide of Hf or Zr could be checked. Other temperatures are nearly unchecked, and the cold values can be much lower still, as Si₃N₄'s was at 100 K.", "at_300_k_w_per_m_k": 0.835, "along_x_y_and_z_at_300_k_w_per_m_k": [0.905, 0.787, 0.813], "by_temperature_w_per_m_k": {"100 K": 0.472, "150 K": 0.621, "200 K": 0.72, "250 K": 0.788, "300 K": 0.835, "400 K": 0.892, "500 K": 0.922, "600 K": 0.941}}, "dielectric_response": {"method": "Perturbation theory in r²SCAN+rVV10 by our DFT code, on a shifted 2×2×2 mesh, with the ions' part from the harmonic modes at Γ. One soft mode can dominate that part in a cell.", "known_error": "These weren't themselves checked against measurements. In 356 oxide cells both constants were a median 2% above those of a method in VASP, whose static constant erred by about 25% against measured oxides. That one was 1.6 to 1.8 times too high for five of nine films with much La or Zr, and only 0.4 to 0.6 of the four highest measured constants, those of Nb₂O₅, SrTa₂O₆, LaLuO₃ and a bismuth borate.", "electronic_dielectric_constant": 3.83, "static_dielectric_constant": 14.5, "mean_born_charges_e": {"Ga": 2.79, "Mg": 2.06, "O": -2.0, "Zn": 2.07}}, "run_times": ["r²SCAN+rVV10 relaxation, perturbation theory with a field and Allen–Feldman sums in our DFT code (100 atoms): 620 s on 16 vCPUs (AMD EPYC)."]}